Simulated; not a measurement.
{"formula": "Zr3Pt3Sb4", "space_group": "I-43d", "property": "band gap", "method": {"name": "HSE06, without phonons or spin–orbit coupling, but for the values that name the coupling", "program": "dft", "known_error": "In our tests on nine compounds of Pd, Pt or Ir without moments, none an oxide, fluoride or chloride, HSE06 missed the measured gap by 0.3 eV on average, either way."}, "notes": ["HSE06's band edges were sought on its k-mesh, at points where the ground state's bands lie at or near their edges, and where its own levels pointed to a narrower gap. So a place that symmetry doesn't fix is usually taken from those bands, and is only rough.", "The change that spin–orbit coupling makes to the gap is from HSE06 made self-consistent with it.", "Coordinates of k are in the reciprocal axes of the conventional cell."], "structure": {"cell": {"a": 9.447}, "sites": [["Zr", "12a", 0.375, 0, 0.25], ["Pt", "12b", 0.875, 0, 0.25], ["Sb", "16c", 0.0903, 0.0903, 0.0903]], "relaxed_in": "r²SCAN", "starting_structure": "a calculated one from the Materials Project"}, "values": {"band_gap_eV": 1.1, "gap_type": "indirect", "valence_top_at": "near k = (0.43, 0.43, 0)", "conduction_bottom_at": "Γ", "least_direct_gap_eV": 1.37, "least_direct_gap_at": "near k = (0.4, 0, 0)", "band_gap_with_spin_orbit_eV": 1.04, "least_direct_gap_with_spin_orbit_eV": 1.25}, "ground_state": {"method": "r²SCAN", "program": "dft", "energy_above_hull_meV_per_atom": 64, "band_gap_eV": 0.93, "band_gap_with_spin_orbit_eV": 0.88, "magnetic_order": "none"}, "run_times": {"this_property": ["HSE06 single point with band energies, 2 runs (20 atoms, bands at 3 k-points): 17 s (2×2×2 k-mesh) and 1.8 min (32 k-points) on 16 vCPUs.", "HSE06+SOC single point with band energies (20 atoms, 2×2×2 k-mesh, bands at 3 k-points): 4.8 min on 32 vCPUs (Intel Xeon).", "Together these used 3.1 vCPU-hours."]}}